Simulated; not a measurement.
{"material": "amorphous Nb₀.₉Zr₀.₁O₂.₄₅ on monolayer WSe₂", "family": "amorphous insulators on monolayer channels", "design": {"channel": "WSe2", "host": "Nb", "guest": "Zr", "share": 0.1, "nitrogen": 0}, "what": "one cell of amorphous Nb₀.₉Zr₀.₁O₂.₄₅", "formula": "Nb26Zr3O71", "method": "Quenched from the melt with the learned potential PET-MAD, which also gave the vibrations, and relaxed with its cell in r²SCAN (our DFT code). The gap with vibrations is from one snapshot, so its difference from the gap at rest is noisy. A gap is at Γ. It passes over one filled level for every 20 anions, and up to as many empty ones that are spread over fewer than ten atoms. Our DFT code is version 0.2.0, and VASP is version 6.6.1, in our patched build r10. PET-MAD gives forces in two ways, as the gradient of its energy and by a quicker direct prediction, which needn't agree with it. This cell was quenched with the gradient, and the glasses in the method's own check against measurements with the direct forces. The optical permittivity is from r²SCAN in VASP.", "check_against_measurements": {"summary": "This method failed its check, against 20 barriers for holes by photoemission on MoS₂ and WS₂ of one or more layers. A change of insulator was 1.31 eV off (root mean square), where 0.5 was allowed and predicting no change gives 1.28. The values were 1.0 eV off, and the worst, one each of TiO₂ and ZnO, 2.5 eV. Three changes of channel on silica were 0.95 eV off, against 0.57. Six conduction edges by internal photoemission were from 0.4 eV too low to 1.4 eV too high. These figures are from before hydrogen was tethered to the anions in the melt. The channel's gap, which the barrier for electrons subtracts, is unchecked, as are the density, the permittivity and the bonds.", "properties": {}}, "caveats": ["By our own rule, a cell is partly crystallised if its cations' strongest Bragg peak is over half a perfect crystal's. Glassy ones have 0.15 to 0.4 of it, and some lie between.", "The hybrid's gaps of these glasses can miss those of real films by about 2 eV either way. Silica's is 9.9 eV against a measured 8.9 (Afanas'ev and Stesmans, 2000)."], "quench_ps": 13.8, "partly_crystallised": false, "density_g_cm3": 4.045, "optical_permittivity_zz": 4.293, "gap_ev": {"r2scan": 3.324, "hse06": 4.338, "dielectric_dependent_pbe0": 4.95, "dielectric_dependent_pbe0_with_vibrations": 4.713}, "cations": {"Nb": {"anions_around": 5.385, "median_bond_angstrom": 1.948}, "Zr": {"anions_around": 6.0, "median_bond_angstrom": 2.103}}, "largest_force_left_ev_angstrom": 0.043, "structure_from_learned_potential": {"lattice_angstrom": [[11.669, 0.0, 0.0], [0.0, 11.669, 0.0], [0.0, 0.0, 11.669]], "sites_fractional": [["Nb", 0.6854, 0.2815, 0.8555], ["O", 0.324, 0.6651, 0.9304], ["O", 0.3805, 0.2951, 0.6653], ["O", 0.4295, 0.7341, 0.761], ["Nb", 0.7594, 0.9988, 0.8456], ["Nb", 0.5891, 0.4566, 0.0994], ["Zr", 0.2582, 0.2502, 0.1876], ["Nb", 0.0686, 0.6689, 0.5785], ["O", 0.8937, 0.0426, 0.9488], ["O", 0.1913, 0.0305, 0.5642], ["O", 0.8798, 0.219, 0.1076], ["Nb", 0.2797, 0.5115, 0.0093], ["O", 0.0146, 0.0355, 0.2439], ["O", 0.0837, 0.0037, 0.032], ["O", 0.8534, 0.8537, 0.8579], ["Zr", 0.7692, 0.7451, 0.9941], ["Nb", 0.1506, 0.9627, 0.2181], ["O", 0.1879, 0.6463, 0.7127], ["Nb", 0.4851, 0.634, 0.8676], ["O", 0.6941, 0.3019, 0.3434], ["O", 0.8704, 0.199, 0.3351], ["O", 0.7384, 0.5665, 0.7021], ["O", 0.2768, 0.4299, 0.1392], ["O", 0.8344, 0.3025, 0.5741], ["O", 0.9976, 0.2388, 0.8827], ["Nb", 0.5054, 0.1449, 0.03], ["O", 0.4025, 0.868, 0.468], ["O", 0.5502, 0.8787, 0.2865], ["Nb", 0.0457, 0.0081, 0.6137], ["Nb", 0.0503, 0.6771, 0.1332], ["Nb", 0.1403, 0.4617, 0.3744], ["O", 0.5628, 0.3536, 0.95], ["O", 0.7813, 0.0308, 0.2121], ["O", 0.2773, 0.8705, 0.6833], ["Nb", 0.425, 0.3361, 0.8147], ["Nb", 0.7454, 0.2101, 0.2165], ["O", 0.8923, 0.8405, 0.3321], ["Nb", 0.5055, 0.2808, 0.5554], ["O", 0.5222, 0.4676, 0.2496], ["O", 0.484, 0.9948, 0.0548], ["Nb", 0.6795, 0.0033, 0.5945], ["O", 0.1459, 0.7993, 0.1682], ["O", 0.0651, 0.8433, 0.5849], ["O", 0.8043, 0.3834, 0.8471], ["O", 0.481, 0.4941, 0.7902], ["O", 0.9764, 0.4206, 0.7197], ["Nb", 0.4655, 0.4839, 0.3994], ["O", 0.0392, 0.9789, 0.7797], ["O", 0.4179, 0.2446, 0.1201], ["O", 0.2154, 0.7201, 0.4968], ["O", 0.7935, 0.1714, 0.7833], ["O", 0.8533, 0.609, 0.921], ["Nb", 0.0089, 0.9053, 0.9181], ["O", 0.7951, 0.5051, 0.3851], ["O", 0.5848, 0.2967, 0.7343], ["Nb", 0.8408, 0.3403, 0.4223], ["Nb", 0.8641, 0.5454, 0.7766], ["O", 0.1144, 0.5206, 0.5239], ["O", 0.129, 0.5817, 0.0275], ["O", 0.6904, 0.9176, 0.9746], ["O", 0.4889, 0.6449, 0.4166], ["O", 0.5557, 0.4338, 0.5317], ["O", 0.1286, 0.2349, 0.0815], ["O", 0.1877, 0.9191, 0.3645], ["O", 0.1956, 0.3148, 0.3299], ["O", 0.6827, 0.5714, 0.0827], ["Nb", 0.2516, 0.8717, 0.515], ["O", 0.1151, 0.5721, 0.2639], ["Nb", 0.8792, 0.992, 0.3465], ["Nb", 0.5495, 0.7972, 0.4204], ["O", 0.6595, 0.1431, 0.9484], ["Nb", 0.9973, 0.161, 0.0217], ["O", 0.4229, 0.1922, 0.8882], ["Nb", 0.2593, 0.7558, 0.7915], ["O", 0.3115, 0.4937, 0.4044], ["O", 0.2607, 0.0737, 0.198], ["O", 0.6193, 0.7006, 0.9088], ["Zr", 0.6414, 0.9409, 0.147], ["O", 0.9586, 0.7793, 0.0364], ["O", 0.9491, 0.6669, 0.4635], ["O", 0.8196, 0.9822, 0.6724], ["O", 0.724, 0.7932, 0.1499], ["O", 0.9676, 0.0332, 0.4771], ["O", 0.9665, 0.6539, 0.6995], ["O", 0.1458, 0.8161, 0.8929], ["O", 0.6069, 0.13, 0.173], ["O", 0.746, 0.0087, 0.4441], ["O", 0.0239, 0.1758, 0.6548], ["Nb", 0.9297, 0.272, 0.7318], ["O", 0.9082, 0.6361, 0.2061], ["O", 0.9898, 0.3926, 0.3857], ["Nb", 0.8363, 0.657, 0.3529], ["O", 0.59, 0.1433, 0.5573], ["O", 0.4353, 0.2972, 0.4184], ["O", 0.4515, 0.5351, 0.0228], ["O", 0.6073, 0.8648, 0.56], ["O", 0.6975, 0.337, 0.1217], ["O", 0.6997, 0.7276, 0.3955], ["O", 0.2906, 0.4023, 0.8922], ["O", 0.6244, 0.0064, 0.7568]]}, "structure_after_r2scan": {"lattice_angstrom": [[11.912, -0.114, 0.195], [-0.114, 11.317, 0.163], [0.195, 0.163, 11.655]], "sites_fractional": [["Nb", 0.6806, 0.2822, 0.8458], ["O", 0.3216, 0.6689, 0.9315], ["O", 0.3774, 0.2855, 0.6736], ["O", 0.4301, 0.7534, 0.7688], ["Nb", 0.762, 0.9953, 0.8459], ["Nb", 0.5793, 0.4538, 0.0934], ["Zr", 0.2548, 0.2538, 0.1764], ["Nb", 0.0823, 0.6701, 0.5786], ["O", 0.8901, 0.0437, 0.9463], ["O", 0.2016, 0.0474, 0.5476], ["O", 0.8772, 0.2268, 0.1066], ["Nb", 0.2738, 0.5146, 0.0042], ["O", 0.0175, 0.04, 0.2488], ["O", 0.0738, 0.0086, 0.0288], ["O", 0.8568, 0.8479, 0.8617], ["Zr", 0.765, 0.7349, 0.9953], ["Nb", 0.1457, 0.9634, 0.2131], ["O", 0.2005, 0.6509, 0.7124], ["Nb", 0.485, 0.6375, 0.8648], ["O", 0.6981, 0.3055, 0.3392], ["O", 0.8652, 0.1939, 0.3348], ["O", 0.756, 0.5968, 0.691], ["O", 0.2808, 0.4384, 0.1409], ["O", 0.8289, 0.2958, 0.577], ["O", 0.9908, 0.2488, 0.8783], ["Nb", 0.5086, 0.1417, 0.0392], ["O", 0.4116, 0.8783, 0.4659], ["O", 0.5574, 0.8653, 0.29], ["Nb", 0.0606, 0.0166, 0.607], ["Nb", 0.0458, 0.6713, 0.1324], ["Nb", 0.1409, 0.4532, 0.3746], ["O", 0.5619, 0.3592, 0.9389], ["O", 0.7816, 0.0295, 0.218], ["O", 0.2769, 0.8833, 0.6763], ["Nb", 0.4234, 0.3341, 0.8185], ["Nb", 0.7437, 0.2104, 0.2146], ["O", 0.8934, 0.8445, 0.3377], ["Nb", 0.4997, 0.2699, 0.5612], ["O", 0.5161, 0.4635, 0.2465], ["O", 0.488, 0.9867, 0.066], ["Nb", 0.6683, 0.991, 0.6074], ["O", 0.139, 0.7971, 0.1654], ["O", 0.0768, 0.8504, 0.5771], ["O", 0.7958, 0.3906, 0.8293], ["O", 0.4754, 0.4986, 0.781], ["O", 0.9719, 0.43, 0.705], ["Nb", 0.4586, 0.4697, 0.3965], ["O", 0.0377, 0.9827, 0.7726], ["O", 0.422, 0.2498, 0.124], ["O", 0.2275, 0.7235, 0.4977], ["O", 0.7933, 0.1709, 0.7818], ["O", 0.8524, 0.6025, 0.9217], ["Nb", 0.0064, 0.9052, 0.9152], ["O", 0.8008, 0.5053, 0.3978], ["O", 0.5807, 0.2907, 0.7275], ["Nb", 0.8401, 0.3396, 0.4247], ["Nb", 0.8693, 0.5574, 0.7703], ["O", 0.1191, 0.5177, 0.5234], ["O", 0.1236, 0.573, 0.0261], ["O", 0.689, 0.9103, 0.9761], ["O", 0.4869, 0.6373, 0.4239], ["O", 0.5509, 0.426, 0.5291], ["O", 0.1226, 0.2451, 0.0747], ["O", 0.196, 0.9219, 0.3558], ["O", 0.1916, 0.3031, 0.324], ["O", 0.6743, 0.5732, 0.0796], ["Nb", 0.2623, 0.8829, 0.5056], ["O", 0.116, 0.5654, 0.264], ["Nb", 0.8763, 0.0024, 0.3572], ["Nb", 0.5535, 0.7866, 0.4296], ["O", 0.657, 0.146, 0.9525], ["Nb", 0.994, 0.1684, 0.0185], ["O", 0.4258, 0.1878, 0.8979], ["Nb", 0.2625, 0.767, 0.7905], ["O", 0.3086, 0.4862, 0.3991], ["O", 0.2568, 0.0728, 0.1725], ["O", 0.6218, 0.6953, 0.8996], ["Zr", 0.6471, 0.9344, 0.1528], ["O", 0.9588, 0.7722, 0.0353], ["O", 0.957, 0.6684, 0.4733], ["O", 0.8067, 0.9673, 0.6813], ["O", 0.734, 0.7875, 0.154], ["O", 0.9658, 0.0389, 0.4852], ["O", 0.9864, 0.6662, 0.7086], ["O", 0.1445, 0.822, 0.8909], ["O", 0.6072, 0.1243, 0.18], ["O", 0.7455, 0.0003, 0.4564], ["O", 0.0295, 0.1865, 0.6495], ["Nb", 0.9281, 0.2757, 0.7244], ["O", 0.9122, 0.6331, 0.2192], ["O", 0.9907, 0.3831, 0.3927], ["Nb", 0.8445, 0.6663, 0.368], ["O", 0.5814, 0.1303, 0.5576], ["O", 0.4288, 0.2885, 0.4247], ["O", 0.4502, 0.5377, 0.0155], ["O", 0.5967, 0.8497, 0.577], ["O", 0.6849, 0.333, 0.114], ["O", 0.704, 0.7267, 0.4115], ["O", 0.2899, 0.395, 0.8966], ["O", 0.6214, 0.0094, 0.7677]]}, "run_times": ["r²SCAN and HSE06 on the channel in our DFT code, 2 runs (3 to 12 atoms): 24 to 45 s each on 16 vCPUs (AMD EPYC, Intel Xeon).", "melt and quench of the film with PET-MAD, 16 runs (126 atoms): 1,323 to 2,198 s each on 4 vCPUs (AMD EPYC, Intel Xeon).", "relaxation of the sheet on the film with PET-MAD and D3, 16 runs (162 atoms): 362 to 617 s each on 4 vCPUs (AMD EPYC).", "r²SCAN+rVV10 relaxation of the stack in our DFT code, 16 runs (162 atoms): 83 to 494 s each on 16 vCPUs (AMD EPYC, Intel Xeon).", "melt, quench and vibrations of the glass with PET-MAD, on its energy's gradient, 6 runs (100 atoms): 3,254 to 3,373 s each on 4 vCPUs (AMD EPYC).", "r²SCAN relaxation of the glass in our DFT code, 6 runs (100 atoms): 130 to 1,316 s each on 16 vCPUs (AMD EPYC, Intel Xeon).", "levels of the glass in our DFT code, once with HSE06 and twice with dielectric-dependent PBE0, 6 runs (100 atoms): 239 to 862 s each on 16 vCPUs (AMD EPYC, Intel Xeon)."]}